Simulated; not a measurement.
{"formula": "Rb2ThBr5Cl", "space_group": "I4mm", "property": "band gap", "method": {"name": "HSE06, without phonons or spin–orbit coupling, but for the values that name the coupling", "program": "dft"}, "notes": ["The change that spin–orbit coupling makes to the gap is from HSE06 made self-consistent with it."], "values": {"band_gap_eV": 5.24, "gap_type": "direct", "valence_top_at": "Γ", "conduction_bottom_at": "Γ", "least_direct_gap_eV": 5.24, "band_gap_with_spin_orbit_eV": 5.1, "least_direct_gap_with_spin_orbit_eV": 5.1}, "structure": {"cell": {"a": 7.766, "c": 10.719}, "sites": [["Rb", "4b", 0, 0.5, 0], ["Th", "2a", 0, 0, 0.2512], ["Br", "2a", 0, 0, 0.9883], ["Br", "8c", 0.2424, 0.2424, 0.7469], ["Cl", "2a", 0, 0, 0.4989]], "relaxed_in": "r²SCAN+rVV10", "starting_structure": "a calculated one from the Alexandria database"}, "ground_state": {"method": "r²SCAN+rVV10", "program": "dft", "energy_above_hull_meV_per_atom": 40, "band_gap_eV": 4.46, "band_gap_with_spin_orbit_eV": 4.34, "magnetic_order": "none"}, "notes_on_the_results": {"on_the_method": {"known_error": "In our tests on ten ionic halides to which it gave 4 to 6 eV, HSE06 was 1.1 to 2.6 eV narrower than the measured band gap."}}, "run_times": {"this_property": ["HSE06 single point with band energies, 2 runs (9 atoms, 16 k-points): 8 s (bands at 3 k-points) and 13 s (bands at 1 k-point) on 16 vCPUs.", "HSE06+SOC single point with band energies (9 atoms, 16 k-points, bands at 1 k-point): 97 s on 16 vCPUs (Intel Xeon).", "Together these used 31 vCPU-minutes."]}}